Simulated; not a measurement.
{"material": "amorphous Ta₀.₇Ca₀.₃O₁.₂₅N₀.₅₃ on monolayer MoS₂", "family": "amorphous insulators on monolayer channels", "design": {"channel": "MoS2", "host": "Ta", "guest": "Ca", "share": 0.3, "nitrogen": 0.3}, "what": "one periodic stack of amorphous Ta₀.₇Ca₀.₃O₁.₂₅N₀.₅₃ and monolayer MoS₂, with two interfaces", "formula": "Ca12Mo12Ta28H8N22O53S24", "method": "A stack is periodic, with one perfect trigonal prismatic sheet of 12 formula units between the two faces of a film of the insulator. The film was melted and quenched alone by the learned potential PET-MAD, with every mass set to 25 u, and four hydrogens on each face, which extra anions balance (two H₂O in an oxide). Restraints kept it within 21 Å, the anions apart, and each hydrogen on an anion near its face. That potential, with D3's dispersion, laid the sheet on the film and set the stack's height. Then r²SCAN+rVV10 relaxed its atoms for up to about eight steps at Γ, and r²SCAN at one other k-point lined up the sheet and the film's middle by the potentials at their atoms. The insulator's edges are medians over 6 cells of the glass alone, which PET-MAD quenched and r²SCAN relaxed. They are from PBE0 with 1/ε∞ of exact exchange, in one snapshot of PET-MAD's zero-point and 300 K vibrations. The sheet is cut from the 2H crystal, as r²SCAN+rVV10 relaxes that. Its edges are the free sheet's in HSE06, each moved as spin–orbit coupling moves r²SCAN's. The code is our DFT code, but for the crystal, the spin–orbit shifts and the glass's ε∞, which are VASP's.", "check_against_measurements": {"summary": "This method failed its check, against 20 barriers for holes by photoemission on MoS₂ and WS₂ of one or more layers. A change of insulator was 1.31 eV off (root mean square), where 0.5 was allowed and predicting no change gives 1.28. The values were 1.0 eV off, and the worst, one each of TiO₂ and ZnO, 2.5 eV. Three changes of channel on silica were 0.95 eV off, against 0.57. Six conduction edges by internal photoemission were from 0.4 eV too low to 1.4 eV too high. These figures are from before hydrogen was tethered to the anions in the melt. The channel's gap, which the barrier for electrons subtracts, is unchecked, as are the density, the permittivity and the bonds.", "properties": {}}, "caveats": ["The barriers rest on the dipoles of the film's faces, which the potential and the assumed amount of hydrogen set, and the standard errors leave that out. The potential feels no long-range field, and nothing keeps a film unpolarised. So a stack's barriers are for the film's middle, between faces whose own can differ by 2 eV. An insulator that is grown on a sheet may meet it quite differently, and its screening of the sheet's gap isn't included.", "A stack has a gap if r²SCAN gives it over 0.3 eV at its one k-point. The others are averaged in, and the mean is unsound if they are the majority.", "By our own rule, a cell is partly crystallised if its cations' strongest Bragg peak is over half a perfect crystal's. Glassy ones have 0.15 to 0.4 of it, and some lie between.", "The hybrid's gaps of these glasses can miss those of real films by about 2 eV either way. Silica's is 9.9 eV against a measured 8.9 (Afanas'ev and Stesmans, 2000).", "The quick quench leaves defects in some films, such as molecules of water, or silicon with under four anions."], "this_stack": {"electron_barrier_ev": 0.474, "hole_barrier_ev": 1.633, "r2scan_gap_at_one_k_point_ev": 2.117}, "mean_of_all_stacks": {"electron_barrier_ev": 1.425, "hole_barrier_ev": 0.685, "percent_with_a_gap": 100.0}, "partly_crystallised": false, "strongest_bragg_peak_of_the_cations": 0.273, "closest_pair_across_without_hydrogen": {"atoms": "S–N", "angstrom": 3.14}, "hydrogens_on_no_anion": 0, "oxygens_with_two_or_more_hydrogens": 0, "quench_ps": 13.8, "structure_from_learned_potential": {"lattice_angstrom": [[11.0, 0.0, 0.0], [-5.5, 9.526, 0.0], [0.0, 0.0, 26.075]], "sites_fractional": [["Mo", 0.1641, 0.6696, 0.0634], ["S", 0.8312, 0.3367, 0.0033], ["S", 0.8304, 0.3356, 0.1225], ["Mo", 0.3315, 0.0029, 0.0624], ["S", 0.9965, 0.6678, 0.0037], ["S", 0.9971, 0.6698, 0.123], ["Mo", 0.1645, 0.1703, 0.0625], ["S", 0.831, 0.8368, 0.003], ["S", 0.831, 0.837, 0.1223], ["Mo", 0.3314, 0.5037, 0.0624], ["S", 0.9977, 0.1704, 0.0032], ["S", 0.998, 0.17, 0.1224], ["Mo", 0.4984, 0.8366, 0.0628], ["S", 0.1629, 0.5038, 0.0041], ["S", 0.1646, 0.5027, 0.1228], ["Mo", 0.498, 0.3373, 0.0625], ["S", 0.1643, 0.0028, 0.0027], ["S", 0.164, 0.0021, 0.1215], ["Mo", 0.6643, 0.6698, 0.0627], ["S", 0.3317, 0.3365, 0.0032], ["S", 0.3318, 0.3388, 0.1214], ["Mo", 0.8315, 0.0038, 0.0627], ["S", 0.4983, 0.6703, 0.003], ["S", 0.4979, 0.6701, 0.1223], ["Mo", 0.6647, 0.1699, 0.0626], ["S", 0.3314, 0.8355, 0.0033], ["S", 0.3323, 0.8374, 0.1226], ["Mo", 0.8302, 0.5023, 0.0633], ["S", 0.4983, 0.1701, 0.0029], ["S", 0.4978, 0.1702, 0.122], ["Mo", 0.997, 0.8356, 0.0625], ["S", 0.665, 0.5037, 0.0032], ["S", 0.6635, 0.5036, 0.1225], ["Mo", 0.9972, 0.336, 0.0631], ["S", 0.6648, 0.0036, 0.0031], ["S", 0.6648, 0.0038, 0.1223], ["Ta", 0.3022, 0.7589, 0.5446], ["N", 0.3095, 0.4895, 0.7825], ["O", 0.3414, 0.0354, 0.3211], ["Ta", 0.9218, 0.0788, 0.4047], ["Ta", 0.1477, 0.0137, 0.3783], ["Ta", 0.0563, 0.6161, 0.6607], ["Ca", 0.5917, 0.9172, 0.4518], ["O", 0.8535, 0.3911, 0.2468], ["Ta", 0.9945, 0.0271, 0.7593], ["Ta", 0.8683, 0.2069, 0.7904], ["N", 0.2247, 0.2155, 0.7627], ["Ta", 0.3502, 0.6874, 0.7502], ["O", 0.1986, 0.7695, 0.2472], ["O", 0.3959, 0.5995, 0.6931], ["N", 0.099, 0.4515, 0.4505], ["O", 0.3566, 0.9516, 0.5433], ["Ta", 0.9663, 0.7605, 0.5593], ["O", 0.116, 0.158, 0.4265], ["Ta", 0.3114, 0.1378, 0.8083], ["O", 0.8449, 0.8575, 0.7722], ["N", 0.4693, 0.8627, 0.3063], ["O", 0.971, 0.7367, 0.6325], ["O", 0.2035, 0.3288, 0.6629], ["O", 0.7319, 0.1711, 0.6059], ["Ta", 0.1925, 0.3366, 0.8279], ["O", 0.595, 0.4963, 0.465], ["N", 0.795, 0.7465, 0.5428], ["Ta", 0.5087, 0.1781, 0.3522], ["N", 0.225, 0.4272, 0.8946], ["Ta", 0.2866, 0.5276, 0.4699], ["N", 0.407, 0.2839, 0.3719], ["O", 0.6849, 0.0894, 0.8131], ["Ta", 0.9997, 0.5075, 0.5045], ["N", 0.3638, 0.7354, 0.4775], ["N", 0.4805, 0.1858, 0.771], ["O", 0.3147, 0.2579, 0.8589], ["Ta", 0.3344, 0.2801, 0.291], ["O", 0.4183, 0.1225, 0.6534], ["O", 0.6293, 0.3723, 0.5646], ["O", 0.1492, 0.8094, 0.9048], ["N", 0.2599, 0.1861, 0.2249], ["N", 0.6917, 0.3942, 0.3675], ["O", 0.9629, 0.6396, 0.8235], ["O", 0.6158, 0.1089, 0.7105], ["O", 0.3685, 0.5154, 0.4093], ["Ca", 0.1877, 0.973, 0.6408], ["Ca", 0.7871, 0.2865, 0.4263], ["Ta", 0.5078, 0.4097, 0.5265], ["N", 0.5127, 0.8161, 0.7898], ["O", 0.3149, 0.4079, 0.5186], ["Ta", 0.3254, 0.395, 0.7195], ["Ta", 0.5459, 0.2428, 0.7004], ["Ca", 0.821, 0.7925, 0.3142], ["O", 0.3033, 0.4305, 0.2974], ["O", 0.1589, 0.1329, 0.3233], ["O", 0.8082, 0.6076, 0.2783], ["Ca", 0.964, 0.2162, 0.6506], ["Ta", 0.7942, 0.1155, 0.5357], ["O", 0.7089, 0.8067, 0.6438], ["O", 0.2445, 0.9781, 0.4401], ["Ca", 0.1378, 0.4063, 0.3582], ["O", 0.6704, 0.917, 0.5438], ["Ta", 0.5038, 0.9956, 0.7718], ["N", 0.6512, 0.1713, 0.301], ["O", 0.8375, 0.3586, 0.7646], ["N", 0.5294, 0.0981, 0.4134], ["N", 0.9732, 0.4388, 0.6313], ["N", 0.5294, 0.3369, 0.2751], ["O", 0.1219, 0.9608, 0.808], ["O", 0.7526, 0.9312, 0.2729], ["O", 0.1386, 0.5644, 0.717], ["O", 0.4421, 0.7519, 0.587], ["N", 0.951, 0.9226, 0.3834], ["Ta", 0.7266, 0.4222, 0.2896], ["O", 0.4906, 0.3908, 0.7061], ["Ta", 0.0009, 0.5356, 0.7763], ["O", 0.855, 0.3224, 0.5246], ["O", 0.0938, 0.9542, 0.5618], ["O", 0.178, 0.549, 0.5461], ["Ca", 0.3045, 0.514, 0.6093], ["Ta", 0.4223, 0.074, 0.4814], ["O", 0.8932, 0.5476, 0.5598], ["Ta", 0.15, 0.8098, 0.8386], ["Ca", 0.1405, 0.1518, 0.5132], ["N", 0.8395, 0.0917, 0.467], ["N", 0.3693, 0.8623, 0.7225], ["Ta", 0.7835, 0.3655, 0.6005], ["Ca", 0.5037, 0.9573, 0.6434], ["O", 0.6072, 0.1046, 0.5053], ["Ta", 0.2681, 0.8198, 0.3085], ["N", 0.9005, 0.1298, 0.7323], ["O", 0.5181, 0.5483, 0.5793], ["O", 0.0428, 0.3951, 0.814], ["O", 0.103, 0.7258, 0.5131], ["Ca", 0.1358, 0.7217, 0.4196], ["Ta", 0.6601, 0.9917, 0.3137], ["Ca", 0.8296, 0.7454, 0.6994], ["O", 0.2202, 0.6509, 0.3489], ["O", 0.0365, 0.9769, 0.6959], ["O", 0.2024, 0.678, 0.8039], ["Ta", 0.6479, 0.7524, 0.5794], ["O", 0.9495, 0.6245, 0.7207], ["O", 0.1191, 0.833, 0.3517], ["O", 0.7108, 0.3816, 0.664], ["N", 0.3952, 0.2181, 0.5062], ["O", 0.6159, 0.6187, 0.3531], ["N", 0.3591, 0.9686, 0.8314], ["O", 0.9195, 0.2213, 0.3658], ["O", 0.9624, 0.1527, 0.567], ["Ca", 0.4319, 0.6447, 0.3311], ["O", 0.9993, 0.1527, 0.8255], ["Ta", 0.5662, 0.4599, 0.3914], ["O", 0.9149, 0.5338, 0.4486], ["O", 0.7082, 0.9455, 0.3788], ["O", 0.2125, 0.7493, 0.621], ["H", 0.3211, 0.1774, 0.198], ["H", 0.1573, 0.1224, 0.2166], ["H", 0.9232, 0.4718, 0.2282], ["H", 0.611, 0.1554, 0.2643], ["H", 0.4098, 0.9874, 0.866], ["H", 0.5818, 0.8119, 0.8144], ["H", 0.2871, 0.4235, 0.9224], ["H", 0.1918, 0.4951, 0.9037]]}, "structure_after_r2scan": {"lattice_angstrom": [[11.0, 0.0, 0.0], [-5.5, 9.526, 0.0], [0.0, 0.0, 26.075]], "sites_fractional": [["Mo", 0.14, 0.6754, 0.0664], ["S", 0.8071, 0.3414, 0.0066], ["S", 0.8067, 0.341, 0.1265], ["Mo", 0.3065, 0.0076, 0.066], ["S", 0.9724, 0.6734, 0.0064], ["S", 0.9733, 0.6749, 0.1264], ["Mo", 0.14, 0.1747, 0.0662], ["S", 0.806, 0.8412, 0.0063], ["S", 0.8069, 0.8411, 0.1261], ["Mo", 0.3068, 0.5088, 0.0661], ["S", 0.9735, 0.1749, 0.0064], ["S", 0.9741, 0.1747, 0.1264], ["Mo", 0.4735, 0.8418, 0.0664], ["S", 0.1394, 0.5087, 0.0067], ["S", 0.1404, 0.5087, 0.1263], ["Mo", 0.4739, 0.3419, 0.0666], ["S", 0.1398, 0.0077, 0.006], ["S", 0.1384, 0.0064, 0.1253], ["Mo", 0.64, 0.6747, 0.0664], ["S", 0.3077, 0.3413, 0.0069], ["S", 0.3065, 0.3427, 0.1259], ["Mo", 0.807, 0.0081, 0.0664], ["S", 0.4737, 0.6752, 0.0063], ["S", 0.4732, 0.6749, 0.1263], ["Mo", 0.6406, 0.1746, 0.0664], ["S", 0.307, 0.8414, 0.0063], ["S", 0.307, 0.8419, 0.1263], ["Mo", 0.8067, 0.5078, 0.0666], ["S", 0.4739, 0.175, 0.0065], ["S", 0.4737, 0.1742, 0.126], ["Mo", 0.9726, 0.8403, 0.0658], ["S", 0.6404, 0.5081, 0.0066], ["S", 0.6402, 0.5083, 0.1266], ["Mo", 0.9735, 0.3413, 0.0665], ["S", 0.6404, 0.0082, 0.0064], ["S", 0.6404, 0.008, 0.1265], ["Ta", 0.321, 0.755, 0.5424], ["N", 0.3035, 0.4825, 0.7807], ["O", 0.3434, 0.0405, 0.3255], ["Ta", 0.939, 0.0897, 0.4007], ["Ta", 0.1667, 0.0265, 0.3773], ["Ta", 0.0523, 0.5936, 0.6504], ["Ca", 0.6037, 0.9164, 0.445], ["O", 0.9026, 0.4232, 0.267], ["Ta", 0.9922, 0.0282, 0.7578], ["Ta", 0.8598, 0.2028, 0.7886], ["N", 0.2211, 0.2118, 0.762], ["Ta", 0.3463, 0.6811, 0.7488], ["O", 0.2093, 0.7729, 0.2502], ["O", 0.3996, 0.5923, 0.6931], ["N", 0.1031, 0.4545, 0.4472], ["O", 0.3663, 0.9446, 0.5436], ["Ta", 0.9926, 0.7644, 0.5591], ["O", 0.132, 0.1669, 0.4242], ["Ta", 0.3071, 0.1329, 0.8089], ["O", 0.8512, 0.8507, 0.7662], ["N", 0.4788, 0.873, 0.3132], ["O", 0.0186, 0.7665, 0.6321], ["O", 0.2238, 0.3189, 0.6594], ["O", 0.7312, 0.1436, 0.6033], ["Ta", 0.1859, 0.3322, 0.8261], ["O", 0.6072, 0.5003, 0.4634], ["N", 0.81, 0.7263, 0.5462], ["Ta", 0.5215, 0.1873, 0.3518], ["N", 0.2102, 0.4182, 0.8934], ["Ta", 0.2944, 0.5226, 0.4662], ["N", 0.4102, 0.2845, 0.3693], ["O", 0.6786, 0.0809, 0.8134], ["Ta", 0.0137, 0.4996, 0.5058], ["N", 0.3776, 0.7309, 0.4743], ["N", 0.4737, 0.1758, 0.7708], ["O", 0.3063, 0.2545, 0.8582], ["Ta", 0.3437, 0.2877, 0.291], ["O", 0.4258, 0.1242, 0.6538], ["O", 0.6735, 0.3914, 0.5573], ["O", 0.1229, 0.7843, 0.8998], ["N", 0.2723, 0.1754, 0.2274], ["N", 0.6956, 0.4049, 0.3677], ["O", 0.9548, 0.6414, 0.8099], ["O", 0.6148, 0.1021, 0.712], ["O", 0.3882, 0.5155, 0.4073], ["Ca", 0.1956, 0.0022, 0.6391], ["Ca", 0.7985, 0.2948, 0.4264], ["Ta", 0.535, 0.4156, 0.5268], ["N", 0.5016, 0.8069, 0.7922], ["O", 0.3344, 0.4091, 0.5121], ["Ta", 0.3341, 0.3923, 0.7189], ["Ta", 0.5534, 0.24, 0.7018], ["Ca", 0.8249, 0.8054, 0.3137], ["O", 0.3058, 0.4353, 0.2938], ["O", 0.1633, 0.1396, 0.3219], ["O", 0.8113, 0.6187, 0.2781], ["Ca", 0.9789, 0.1825, 0.6487], ["Ta", 0.8033, 0.1025, 0.5317], ["O", 0.7232, 0.814, 0.64], ["O", 0.2594, 0.9875, 0.4418], ["Ca", 0.117, 0.4166, 0.3402], ["O", 0.6943, 0.9005, 0.5316], ["Ta", 0.4983, 0.989, 0.7731], ["N", 0.6569, 0.1784, 0.299], ["O", 0.8266, 0.3517, 0.7621], ["N", 0.546, 0.1123, 0.4138], ["N", 0.9738, 0.3969, 0.6344], ["N", 0.5396, 0.3439, 0.2761], ["O", 0.117, 0.9586, 0.8041], ["O", 0.7483, 0.9359, 0.2679], ["O", 0.1393, 0.5593, 0.7117], ["O", 0.4679, 0.7557, 0.5827], ["N", 0.968, 0.9306, 0.3827], ["Ta", 0.7385, 0.4364, 0.2926], ["O", 0.5021, 0.3914, 0.71], ["Ta", 0.9968, 0.5295, 0.768], ["O", 0.8666, 0.3163, 0.5261], ["O", 0.1066, 0.9588, 0.5572], ["O", 0.1985, 0.5409, 0.5405], ["Ca", 0.3139, 0.5163, 0.6106], ["Ta", 0.436, 0.0735, 0.4825], ["O", 0.9427, 0.5543, 0.5765], ["Ta", 0.1374, 0.8003, 0.834], ["Ca", 0.1635, 0.1585, 0.5095], ["N", 0.8515, 0.1016, 0.4615], ["N", 0.3702, 0.8573, 0.7215], ["Ta", 0.7953, 0.3409, 0.6013], ["Ca", 0.5104, 0.9543, 0.6436], ["O", 0.6154, 0.0891, 0.5052], ["Ta", 0.2771, 0.8268, 0.3118], ["N", 0.8933, 0.1255, 0.731], ["O", 0.5287, 0.543, 0.5797], ["O", 0.0356, 0.3892, 0.809], ["O", 0.1198, 0.7206, 0.5136], ["Ca", 0.1369, 0.722, 0.4221], ["Ta", 0.6713, 0.0025, 0.3127], ["Ca", 0.847, 0.7494, 0.6932], ["O", 0.2278, 0.6554, 0.3504], ["O", 0.0333, 0.9982, 0.6896], ["O", 0.1927, 0.6698, 0.7992], ["Ta", 0.6625, 0.7471, 0.5767], ["O", 0.9403, 0.6015, 0.7083], ["O", 0.1291, 0.8355, 0.3547], ["O", 0.7099, 0.3682, 0.6593], ["N", 0.4183, 0.2203, 0.5106], ["O", 0.6229, 0.628, 0.3523], ["N", 0.3479, 0.9596, 0.8311], ["O", 0.9195, 0.2222, 0.3606], ["O", 0.9731, 0.1416, 0.562], ["Ca", 0.4372, 0.648, 0.3293], ["O", 0.9923, 0.1467, 0.8228], ["Ta", 0.5629, 0.4678, 0.3911], ["O", 0.9157, 0.5345, 0.4571], ["O", 0.7298, 0.9483, 0.3741], ["O", 0.2283, 0.708, 0.6171], ["H", 0.342, 0.1654, 0.205], ["H", 0.1778, 0.0869, 0.2249], ["H", 0.9679, 0.507, 0.2486], ["H", 0.6235, 0.1726, 0.2619], ["H", 0.3931, 0.9684, 0.8662], ["H", 0.5655, 0.8016, 0.819], ["H", 0.2682, 0.4118, 0.9223], ["H", 0.1815, 0.4907, 0.9013]]}, "definitions": "The barrier for holes is the channel's valence edge less the insulator's, and that for electrons is the insulator's conduction edge less the channel's. By our own rule, the glass's valence edge passes over one filled level for every 20 anions, which in oxides usually puts it 0.2 to 0.7 eV under the highest, and with nitrogen can put it further. Its conduction edge passes over up to as many empty levels that are spread over fewer than ten atoms.", "run_times": ["r²SCAN and HSE06 on the channel in our DFT code, 2 runs (3 to 12 atoms): 8 to 30 s each on 16 vCPUs (AMD EPYC, Intel Xeon).", "melt, quench and vibrations of the glass with PET-MAD, 6 runs (103 atoms): 1,207 to 2,504 s each on 4 vCPUs (AMD EPYC, Intel Xeon).", "r²SCAN relaxation of the glass in our DFT code, 6 runs (103 atoms): 112 to 318 s each on 16 vCPUs (AMD EPYC, Intel Xeon).", "levels of the glass in our DFT code, once with HSE06 and twice with dielectric-dependent PBE0, 6 runs (103 atoms): 246 to 1,634 s each on 16 vCPUs (AMD EPYC, Intel Xeon).", "melt and quench of the film with PET-MAD, 16 runs (123 atoms): 855 to 2,671 s each on 4 vCPUs (AMD EPYC, Intel Xeon).", "relaxation of the sheet on the film with PET-MAD and D3, 16 runs (159 atoms): 214 to 642 s each on 4 vCPUs (AMD EPYC, Intel Xeon).", "r²SCAN+rVV10 relaxation of the stack in our DFT code, 16 runs (159 atoms): 57 to 133 s each on 16 vCPUs (AMD EPYC, Intel Xeon)."]}